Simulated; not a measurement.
{"formula": "ZrPd6Pt5", "space_group": "Immm", "property": "Bader charges", "method": {"name": "r²SCAN, with Bader's analysis of the density", "program": "our DFT code", "known_error": "In our tests on over 100 crystals, our DFT code's and VASP's mean charges of an element differed by 0.01 e in the median, and by about 0.3 e at most, in perchlorates, where our DFT code's match a calculation with all the electrons."}, "notes": ["Sites are numbered by element in the order of the structure's list, and are given only where an element's atoms differ by 0.05 e or more.", "A Bader charge is not an oxidation state: in a salt it's usually smaller, and in an alloy it also counts how the atoms share the space.", "Our own script averages the atoms' charges, and gives any maximum of the density on a bond between two like atoms of a non-metal or metalloid to those atoms.", "Electrons between the atoms, as in an electride, count as an atom's unless the density has a maximum there.", "The values leave out spin–orbit coupling."], "values": {"mean_charges_e": {"Zr": 1.88, "Pd": -0.06, "Pt": -0.3}, "charges_of_unlike_sites_e": {"Pd1": -0.13, "Pd2": -0.02, "Pt1": -0.13, "Pt2": -0.18, "Pt3": -0.52}, "mean_basin_volumes_Å3": {"Zr": 11.6, "Pd": 14.7, "Pt": 17.1}}, "structure": {"cell": {"a": 3.938, "b": 7.948, "c": 11.843}, "sites": [["Zr", "2a", 0, 0, 0], ["Pd", "4h", 0, 0.2535, 0.5], ["Pd", "8l", 0, 0.2483, 0.1677], ["Pt", "2d", 0.5, 0, 0.5], ["Pt", "4i", 0, 0, 0.3389], ["Pt", "4j", 0.5, 0, 0.1666]], "relaxed_in": "r²SCAN", "starting_structure": "a calculated one from the Alexandria database"}, "ground_state": {"method": "r²SCAN", "program": "our DFT code", "energy_above_hull_meV_per_atom": 43, "magnetic_order": "none"}, "run_times": {"this_property": ["Our DFT code, r²SCAN single point with Bader charges (12 atoms, 540 k-points): 10 s on 16 vCPUs (AMD EPYC)."]}}